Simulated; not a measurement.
{"formula": "NiCu3", "space_group": "P6_3/mmc", "property": "Bader charges", "method": {"name": "r²SCAN, with Bader's analysis of the density", "program": "our DFT code", "known_error": "In our tests on over 100 crystals, our DFT code's and VASP's mean charges of an element differed by 0.01 e in the median, and by about 0.3 e at most, in perchlorates, where our DFT code's match a calculation with all the electrons."}, "notes": ["A Bader charge is not an oxidation state: in a salt it's usually smaller, and in an alloy it also counts how the atoms share the space.", "Our own script averages the atoms' charges, and gives any maximum of the density on a bond between two like atoms of a non-metal or metalloid to those atoms.", "Electrons between the atoms, as in an electride, count as an atom's unless the density has a maximum there."], "values": {"mean_charges_e": {"Ni": -0.06, "Cu": 0.02}, "mean_basin_volumes_Å3": {"Ni": 11.3, "Cu": 11.1}}, "structure": {"cell": {"a": 5.014, "c": 4.097}, "sites": [["Ni", "2c", "1/3", "2/3", 0.25], ["Cu", "6h", 0.8325, 0.665, 0.25]], "relaxed_in": "r²SCAN", "starting_structure": "a calculated one from the Alexandria database"}, "ground_state": {"method": "r²SCAN", "program": "our DFT code", "energy_above_hull_meV_per_atom": 40, "magnetic_order": "none"}, "notes_on_the_results": {"notes": ["The remaining notes are on the crystal's structure and ground state.", "Another structure of this formula, one built by analogy with a form of PdCu₃, in space group P4/mmm, lies 15 meV per atom below the crystal."]}, "run_times": {"this_property": ["Our DFT code, r²SCAN single point with Bader charges (8 atoms, 1,200 k-points): 19 s on 4 vCPUs (AMD EPYC)."]}}